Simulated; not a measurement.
{"formula": "NaGdCl4", "space_group": "P-1", "property": "effective masses", "method": {"name": "r²SCAN+rVV10 without spin–orbit coupling or phonons, as the bare bands' conductivity masses, averaged over each edge's carriers at 300 K", "program": "The DFT code and BoltzTraP2 26.3.1", "known_error": "We have no test on magnets or on bands as narrow as its electrons' and holes', whose masses depend strongly on the functional, and whose real carriers often hop as small polarons."}, "notes": ["A carrier's mass is the harmonic mean over directions.", "The distance to the next band is the least at one k-point, among the states within 0.1 eV of the edge.", "Spin–orbit coupling on its heavy atoms can change the masses markedly.", "The moments are held in their order, which a real crystal may have lost at 300 K. Another order, even of nearly the same energy, can halve or double a heavy mass.", "Values are capped at 50 mₑ. A heavier mass is only rough, and the interpolation's noise can make it far too light.", "The remaining notes are on the crystal's structure and ground state.", "The gap of a halide in r²SCAN+rVV10 is typically 25 to 35% too narrow, by our tests.", "r²SCAN+rVV10 can choose the wrong magnetic order, or give one to a crystal that really has none."], "caution": "Some of these results are doubtful; see the notes after them.", "values": {"electron_mass_mₑ": "over 50", "electron_masses_by_direction_mₑ": {"at 3° from a": "over 50", "at 10° from the normal to the ac plane": "over 50", "at 9° from c": "over 50"}, "electron_density_of_states_mass_mₑ": 41, "effective_density_of_conduction_states_at_300_K_per_cm3": 6.5e+21, "distance_to_the_next_conduction_band_of_its_spin_eV": 0.02, "hole_mass_mₑ": 5.2, "hole_masses_by_direction_mₑ": {"at 46° from c": 2.6, "at 44° from the normal to the bc plane": 7.0, "at 20° from b": 24}, "hole_density_of_states_mass_mₑ": 6.0, "effective_density_of_valence_states_at_300_K_per_cm3": 3.7e+20, "distance_to_the_next_valence_band_of_its_spin_eV": 0.0}, "structure": {"cell": {"a": 6.517, "b": 6.684, "c": 6.936, "alpha": 89.78, "beta": 88.49, "gamma": 80.25}, "sites": [["Na", "2i", 0.2234, 0.1899, 0.0434], ["Gd", "2i", 0.2114, 0.7014, 0.443], ["Cl", "2i", 0.0589, 0.497, 0.7504], ["Cl", "2i", 0.0861, -0.0042, 0.7177], ["Cl", "2i", 0.3987, 0.7833, 0.1233], ["Cl", "2i", 0.4221, 0.3032, 0.3836]], "relaxed_in": "r²SCAN+rVV10", "starting_structure": "a calculated one from the Materials Project"}, "ground_state": {"method": "r²SCAN+rVV10", "program": "dft", "energy_above_hull_meV_per_atom": 8, "magnetic_order": "antiferromagnetic", "kind_of_order_is_decided_in_this_method": false}, "notes_on_the_results": {"notes": ["Electrons: 980 mₑ at 3° from a, 4900 at 10° from the normal to the ac plane and 10000 at 9° from c, with a harmonic mean of 2300. Their density-of-states mass, with all bands and valleys, is 40.8 mₑ. At the edge's own wavevector, the next band of its spin lies 0.03 eV higher. Among the states within 0.1 eV of the edge, that vertical distance falls to about 0.02 eV.", "HSE06 puts a band edge in another valley, so the masses may differ from these.", "The conduction bottom is probably gadolinium's empty 4f level, as it chiefly was in 161 of the 162 similar crystals with such heavy electrons whose edges we analysed. The electrons' masses then depend strongly on where that level falls, and in one repeat a second code's was nearly three times as heavy.", "The magnetic cell is twice as large as the crystal's primitive cell. That folds the bands, so the next band can be the same one, brought from another wavevector.", "The remaining notes are on the crystal's structure and ground state.", "The magnetic order is undecided, since the lowest states are too close to rank with confidence."]}, "run_times": {"this_property": ["r²SCAN+rVV10 single point with band energies, 9 runs (24 atoms, 72 k-points, spin-polarised): from 17 s (bands at 1 k-point) to 79 s (bands at 265 k-points) on 16 vCPUs (AMD EPYC), summing to 7.5 min.", "BoltzTraP2, band interpolation and Boltzmann transport (24 atoms, 52 bands, 576 irreducible k-points): 12 s on 4 vCPUs (AMD EPYC).", "Together these used 2.0 vCPU-hours."]}}